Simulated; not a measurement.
{"formula": "V3Si", "space_group": "Pm-3n", "property": "relaxed structure and ground state", "method": {"name": "r²SCAN", "program": "VASP 6.6.1", "in_general": "The crystal is relaxed with density functional theory in VASP, a plane-wave PAW code, using r²SCAN, a meta-GGA functional, with spin. DFT starts from a learned potential's guess (PET-MAD or PET-OMat) where that lies near the starting structure, and from the starting structure too where the guess goes far. A few collinear magnetic orders are tried wherever a moment survives, and the relaxation keeps the starting symmetry unless such an order lowers it. All this is at 0 K, for perfectly ordered crystals, without zero-point energy, spin–orbit coupling, a Hubbard U or long-range dispersion forces. VASP gives the energies, forces and stresses, and our own optimiser moves the atoms and the cell, with the stress corrected for the finite cutoff.", "caveats": ["In our tests r²SCAN made most magnetic metals' net moments too large, a few by over half. A weak moment can be several times too large, and even a large one may not be real."]}, "notes": ["In our tests r²SCAN made most magnetic metals' net moments too large, a few by over half. A weak moment can be several times too large, and even a large one may not be real."], "caution": "Some of these results are doubtful; see the notes after them.", "values": {"volume_Å3_per_atom": 12.8, "density_g_per_cm3": 5.87, "formation_energy_eV_per_atom": -0.509, "cohesive_energy_eV_per_atom": 5.16, "band_gap_eV": 0.0, "magnetic_order": "ferromagnetic", "net_spin_moment_μB_per_formula_unit": 0.74, "largest_atomic_spin_moment_μB": 0.18}, "structure": {"cell": {"a": 4.678}, "sites": [["V", "6c", 0.25, 0, 0.5], ["Si", "2a", 0, 0, 0]], "relaxed_in": "r²SCAN", "starting_structure": "a measured one from the Crystallography Open Database", "before_relaxation": {"space_group": "Pm-3n", "cell": {"a": 4.732}, "sites": [["V", "6c", 0.25, 0, 0.5], ["Si", "2a", 0, 0, 0]]}}, "measured": ["Measured at an unlisted temperature: a = 4.732 Å (Kitchingman et al., Journal of Applied Crystallography 12, 473, 1979; COD 2300555). The relaxed volume is 3.4% smaller."], "notes_on_the_results": {"notes": ["Relaxed V₃Si: space group Pm-3n, 8 atoms in the primitive cell, 12.80 Å³ per atom, 5.87 g/cm³", "Neighbours: V has 10 V (2 at 2.34 and 8 at 2.86 Å) and 4 Si at 2.62 Å. Si has 12 V at 2.62 Å [icosahedron].", "Formation energy: −0.509 eV per atom, from bcc V (space group Im-3m) and Si (space group Fd-3m).", "Cohesive energy: 5.16 eV per atom, from free atoms. The elements' own are V 4.65, Si 4.67. These all leave out spin–orbit coupling, which usually lowers a free atom's energy more than a bound one's, and so would probably lower the crystal's cohesive energy by up to about 0.03 eV per atom.", "Magnetism: undecided, since the lowest states are too close to rank with confidence. One has no moments, and the results here are for another, which is ferromagnetic, with a net moment of 0.74 μB per formula unit (μ₀M = 0.169 T). The moments within atomic spheres, whose radii are about 0.4 of each atom's shortest bond and so grow with it, are V 0.18 μB. DFT often gives a metal weak moments that the real one lacks, so these may not be real.", "This is the lowest state found from ten collinear starts. On the structure relaxed from parallel spins, rougher runs with fewer k-points give the states these energies in meV per V, by the share of V–V pairs that are opposed: parallel, 0; all at 2.34 Å (0.2 μB on only 1/3 of the V), +3.8; no moments, +3.8.", "Band gap (r²SCAN): none, so it is a metal. The density of states at the Fermi level, averaged over about 0.1 eV, is 1.22 per eV per atom. Its spin polarisation is 33%, in favour of the minority spin."]}, "run_times": {"this_calculation": ["VASP, r²SCAN single point, 11 runs: from 71 s (8 atoms, 54 k-points, spin-polarised, light settings) to 1.9 h (16 atoms, 128 k-points, spin-polarised, light settings) on 4 vCPUs (AMD EPYC), summing to 3.0 h.", "VASP, r²SCAN single point, 2 runs (16 atoms, 128 k-points, spin-polarised, light settings): 7.2 to 7.8 min each on 16 vCPUs (Intel Xeon).", "The learned potential PET-OMat, finite-difference Hessian to precondition DFT's relaxation (8 atoms): 16 s on 4 vCPUs (Intel Xeon).", "VASP, r²SCAN relaxation (8 atoms, 256 k-points, spin-polarised, 3 steps): 8.1 min on 4 vCPUs (AMD EPYC).", "VASP, r²SCAN single point with band energies (8 atoms, 500 k-points, bands at 72 k-points, spin-polarised): 3.1 min on 16 vCPUs (Intel Xeon).", "Together these used 18 vCPU-hours."]}}